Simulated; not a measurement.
{"formula": "C10H12O3N2", "space_group": "P1", "property": "spin–orbit splittings at the band edges", "method": {"name": "r²SCAN with spin–orbit coupling", "program": "dft", "known_error": "In our tests on 11 semiconductors with no atom heavier than tellurium, r²SCAN's split-off energies were typically 5% under the measured ones (in Carrier and Wei, arXiv:cond-mat/0403409), while its gaps are usually too narrow, and its spin splittings have had only one test against measurement (Sakano et al., arXiv:1205.3005)."}, "notes": ["The bands, and so the gap, were made self-consistent with spin–orbit coupling, with no atom moved.", "Coordinates of k are in the reciprocal axes of the conventional cell.", "The remaining notes are on the crystal's structure and ground state.", "In a crystal of molecules, the gap in r²SCAN+rVV10 was typically 35 to 45% narrower than by G₀W₀ in our tests."], "values": {"r²SCAN_gap_without_the_coupling_eV": 5.0, "r²SCAN_gap_with_the_coupling_eV": 5.0, "valence_top_at": "zone-boundary point k = (0, 0, 0.5)", "conduction_bottom_at": "zone-boundary point k = (0, 0.5, 0)", "valence_spin_splitting_meV": 0, "valence_spin_splitting_coefficient_α_eV_Å": "under 0.05", "conduction_spin_splitting_meV": 0, "conduction_spin_splitting_coefficient_α_eV_Å": "under 0.05"}, "structure": {"cell": {"a": 4.699, "b": 6.052, "c": 9.84, "alpha": 73.67, "beta": 84.32, "gamma": 79.02}, "sites": [["C", "1a", 0, 0, 0], ["C", "1a", 0.0119, 0.4724, 0.3164], ["C", "1a", 0.0481, 0.8953, 0.8734], ["C", "1a", 0.0871, 0.4636, 0.4645], ["C", "1a", 0.1665, 0.2492, 0.2786], ["C", "1a", 0.3512, 0.5996, 0.6059], ["C", "1a", 0.5182, 0.7836, 0.5884], ["C", "1a", 0.6244, 0.3819, 0.9418], ["C", "1a", 0.6546, 0.9381, 0.5756], ["C", "1a", 0.8775, 0.8253, 0.1266], ["H", "1a", 0.1108, 0.0933, 0.3557], ["H", "1a", 0.1026, 0.2551, 0.1741], ["H", "1a", 0.1206, 0.0215, 0.7801], ["H", "1a", 0.2055, 0.0352, 0.0252], ["H", "1a", 0.1514, 0.626, 0.6707], ["H", "1a", 0.2141, 0.739, 0.8977], ["H", "1a", 0.2899, 0.7016, 0.1912], ["H", "1a", 0.4019, 0.2375, 0.274], ["H", "1a", 0.4766, 0.4286, 0.6544], ["H", "1a", 0.7752, 0.0753, 0.5677], ["H", "1a", 0.777, 0.4813, 0.3205], ["H", "1a", 0.846, 0.8494, 0.8526], ["O", "1a", -0.0063, 0.3348, 0.5703], ["O", "1a", 0.2735, 0.6034, 0.4652], ["O", "1a", 0.6158, 0.8195, 0.141], ["N", "1a", 0.0789, 0.677, 0.2096], ["N", "1a", 0.7988, 0.2128, 0.9688]], "relaxed_in": "r²SCAN+rVV10", "starting_structure": "a measured one from the Crystallography Open Database"}, "ground_state": {"method": "r²SCAN+rVV10", "program": "dft", "energy_above_hull_meV_per_atom": 319, "magnetic_order": "none"}, "notes_on_the_results": {"notes": ["Without the coupling, neither edge is a threefold level that lies clear of the other bands, so no split-off energy is given.", "Spins at the valence edge: the band's two branches lie within 1 meV of each other. Near the zone-boundary point k = (0, 0, 0.5) they have no splitting that is linear in k, or one with a coefficient under 0.05 eV Å.", "Spins at the conduction edge: the band's two branches lie within 1 meV of each other. Near the zone-boundary point k = (0, 0.5, 0) they have no splitting that is linear in k, or one with a coefficient under 0.05 eV Å.", "The remaining notes are on the crystal's structure and ground state.", "Its volume ends 7% smaller than in the measured structure from which it began. The calculation leaves out thermal and zero-point expansion."]}, "run_times": {"this_property": ["r²SCAN single point (27 atoms, 40 k-points): 11 s on 4 vCPUs (AMD EPYC).", "r²SCAN single point (27 atoms, 168 k-points): 17 s on 16 vCPUs (AMD EPYC).", "r²SCAN single point with band energies, 2 runs (27 atoms, 40 k-points): 10 s (bands at 52 k-points) and 13 s (bands at 155 k-points) on 16 vCPUs (AMD EPYC).", "r²SCAN+SOC single point with band energies (27 atoms, 40 k-points, with a search for the band edges over many further k-points): 43 s on 16 vCPUs (AMD EPYC).", "Together these used 23 vCPU-minutes."]}}